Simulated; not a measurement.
{"formula": "CsSi2BO6", "space_group": "I4_1/acd", "property": "spin–orbit splittings at the band edges", "method": {"name": "r²SCAN with spin–orbit coupling", "program": "dft", "known_error": "In our tests on 11 semiconductors with no atom heavier than tellurium, r²SCAN's split-off energies were typically 5% under the measured ones (in Carrier and Wei, arXiv:cond-mat/0403409), while its gaps are usually too narrow, and its spin splittings have had only one test against measurement (Sakano et al., arXiv:1205.3005)."}, "notes": ["The bands, and so the gap, were made self-consistent with spin–orbit coupling, with no atom moved.", "The crystal has an inversion, which with time reversal keeps every level twofold, so no band's spins are split.", "The remaining notes are on the crystal's structure and ground state.", "The gap in r²SCAN is typically 20 to 30% too narrow, by our tests."], "structure": {"origin_choice": 2, "cell": {"a": 13.067, "c": 12.917}, "sites": [["Cs", "16f", 0.1234, 0.3734, 0.125], ["Si", "32g", 0.0912, 0.1155, 0.3367], ["B", "16f", 0.3352, 0.5852, 0.125], ["O", "32g", 0.0313, 0.1117, 0.8606], ["O", "32g", 0.1023, 0.1189, 0.2134], ["O", "32g", 0.1487, 0.0239, 0.396]], "relaxed_in": "r²SCAN", "starting_structure": "a measured one from the Crystallography Open Database"}, "values": {"r²SCAN_gap_without_the_coupling_eV": 6.05, "r²SCAN_gap_with_the_coupling_eV": 6.05, "valence_top_at": "Γ", "conduction_bottom_at": "Γ", "valence_spin_splitting_meV": 0, "valence_spin_splitting_coefficient_α_eV_Å": 0, "conduction_spin_splitting_meV": 0, "conduction_spin_splitting_coefficient_α_eV_Å": 0}, "ground_state": {"method": "r²SCAN", "program": "dft", "energy_above_hull_meV_per_atom": 0, "magnetic_order": "none"}, "notes_on_the_results": {"notes": ["Without the coupling, neither edge is a threefold level that lies clear of the other bands, so no split-off energy is given."]}, "run_times": {"this_property": ["r²SCAN+SOC single point with band energies (80 atoms, 2×2×2 k-mesh, with a search for the band edges over many further k-points): 54 s on 16 vCPUs (AMD EPYC)."]}}